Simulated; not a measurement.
{"formula": "Ni5Pt7", "space_group": "C2", "property": "relaxed structure and formation energy", "method": {"name": "r²SCAN", "program": "dft", "known_error": "On magnetic metals in our tests, it missed measured formation enthalpies by 0.08 eV per atom and volumes by 2% on average. Its competing phases and elements may have used one too. Put on one zero, their energies agreed within 0.13 meV per atom in nine of ten, but about one magnetic run in fifty ended in another state."}, "notes": ["A learned potential took the relaxation's first steps, and DFT finished it. No distortion of lower symmetry was looked for, except any that an order of spins or orbitals brings, so the crystal may be unstable against one.", "The values with spin–orbit coupling rest on a further run, with no atom moved and the spins started along c. All the others leave it out.", "The hull is built from a list of measured and predicted phases of these elements, in the same method. Most of those were relaxed by a learned potential and then loosely by DFT, which in a few left the potential's cell as it was.", "In our tests the cohesive energies of 22 transition metals missed by 0.4 eV per atom on average, and a compound carries its elements' errors in proportion.", "The states at the Fermi level are averaged over about 0.1 eV.", "A label such as Ni1 counts that element's sites, in the structure's order.", "The formation energy is relative to ferromagnetic fcc Ni and fcc Pt.", "r²SCAN can give a metal moments that are too large, or that the real one lacks, and can choose the wrong order."], "structure": {"cell": {"a": 13.147, "b": 5.341, "c": 4.657, "beta": 90.52}, "sites": [["Ni", "2a", 0, 0, 0], ["Ni", "4c", 0.1665, 0.0069, 0.3335], ["Ni", "4c", 0.1684, 0.2541, 0.8335], ["Pt", "2a", 0, 0.4901, 0], ["Pt", "2b", 0, 0.241, 0.5], ["Pt", "2b", 0, 0.7555, 0.5], ["Pt", "4c", 0.1687, 0.7634, 0.847], ["Pt", "4c", 0.1712, 0.5027, 0.3423]], "relaxed_in": "r²SCAN", "before_relaxation": {"source": "a calculated one from the Alexandria database", "space_group": "C2", "cell": {"a": 13.24, "b": 5.389, "c": 4.69, "beta": 90.48}, "sites": [["Ni", "2a", 0, 0, 0], ["Ni", "4c", 0.1662, 0.0037, 0.3305], ["Ni", "4c", 0.1673, 0.2506, 0.8353], ["Pt", "2a", 0, 0.4894, 0], ["Pt", "2b", 0, 0.2389, 0.5], ["Pt", "2b", 0, 0.7537, 0.5], ["Pt", "4c", 0.168, 0.7603, 0.8453], ["Pt", "4c", 0.1716, 0.4987, 0.3427]]}}, "values": {"formation_energy_eV_per_atom": -0.08, "energy_above_hull_meV_per_atom": 48, "cohesive_energy_eV_per_atom": 5.33, "band_gap_eV": 0.0, "states_at_fermi_level_per_eV_per_atom": 1.06, "unenhanced_sommerfeld_coefficient_mJ_per_K2_per_mol_of_atoms": 2.49, "density_g_per_cm3": 16.85, "volume_Å3_per_atom": 13.62, "magnetic_order": "ferromagnetic", "kind_of_order_is_decided_in_this_method": true, "net_moment_μB_per_formula_unit": 7.12, "formation_energy_with_spin_orbit_eV_per_atom": -0.073, "band_gap_with_spin_orbit_eV": 0.0, "states_at_fermi_level_with_spin_orbit_per_eV_per_atom": 1.11, "dimensions_of_bonding": 3, "is_polar": true, "nearest_neighbours_Å": {"Pt–Pt": 2.59, "Ni–Pt": 2.6}, "neighbours": {"Ni1, Ni2 and Ni3": "8 Pt at 2.60 to 2.72 Å and 4 Ni at 2.67 to 2.72 Å [cuboctahedron]", "Pt1 and Pt3": "4 Ni at 2.62 to 2.72 Å and 8 Pt at 2.59 to 2.75 Å [cuboctahedron]", "Pt2 and Pt5": "6 Pt at 2.59 to 2.75 Å and 6 Ni at 2.60 to 2.72 Å [cuboctahedron]", "Pt4": "7 Ni at 2.60 to 2.72 Å and 5 Pt at 2.62 to 2.75 Å [cuboctahedron]"}, "lowest_mixture_of_other_formulas": [{"formula": "NiPt2", "space_group": "I4/mmm", "share_of_atoms": 0.5, "formation_energy_eV_per_atom": -0.125, "structure_is_from": "Alexandria"}, {"formula": "NiPt", "space_group": "P4/mmm", "share_of_atoms": 0.5, "formation_energy_eV_per_atom": -0.132, "structure_is_from": "the Materials Project"}], "energy_above_that_mixture_meV_per_atom": 48}, "notes_on_the_results": {"notes": ["Another structure of this formula, one from Alexandria in space group C2/m, lies 3 meV per atom below the crystal, which counts as a tie, and has nearly the same volume."]}, "run_times": {"relaxation_and_ground_state": ["The learned potential PET-OMat, first guess at the structure, which DFT may not use (12 atoms): 9 s on 4 vCPUs (Intel Xeon).", "r²SCAN single point, 2 runs (12 atoms): 40 s (270 k-points, light settings) and 47 s (60 k-points, spin-polarised) on 4 vCPUs (AMD EPYC).", "r²SCAN single point, 40 runs (spin-polarised): from 27 s (12 atoms, 270 k-points, light settings) to 3.7 min (24 atoms, 288 k-points) on 16 vCPUs, summing to 52 min.", "r²SCAN relaxation, 4 runs (spin-polarised): from 60 s (12 atoms, 216 k-points, 5 steps) to 3.3 min (24 atoms, 108 k-points, 6 steps) on 16 vCPUs (AMD EPYC), summing to 8.1 min.", "r²SCAN single point, 7 runs (12 atoms, 270 k-points, spin-polarised, light settings): 65 s to 2.1 min each on 16 vCPUs (AMD EPYC), summing to 11 min.", "r²SCAN relaxation (12 atoms, 216 k-points, spin-polarised, 2 steps): 3.0 min on 16 vCPUs (AMD EPYC).", "r²SCAN single point with band energies (12 atoms, 540 k-points, bands at 320 k-points, spin-polarised): 2.3 min on 16 vCPUs (AMD EPYC).", "r²SCAN single point with density of states (12 atoms, 135 k-points, 1,080-point k-mesh for the density of states, spin-polarised): 53 s on 16 vCPUs (AMD EPYC).", "r²SCAN+SOC single point with density of states (12 atoms, 135 k-points, 1,080-point k-mesh for the density of states): 17 min on 16 vCPUs (AMD EPYC).", "Together these used 25 vCPU-hours."]}}